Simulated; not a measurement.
{"formula": "CoPO4·H2O", "space_group": "C2/c", "property": "Bader charges", "method": {"name": "r²SCAN+U (U = 2.3 eV on Co), with Bader's analysis of the density", "program": "our DFT code", "known_error": "In our tests on over 100 crystals, our DFT code's and VASP's mean charges of an element differed by 0.01 e in the median, and by about 0.3 e at most, in perchlorates, where our DFT code's match a calculation with all the electrons."}, "notes": ["Sites are numbered by element in the order of the structure's list, and are given only where an element's atoms differ by 0.05 e or more.", "A Bader charge is not an oxidation state: in a salt it's usually smaller, and in an alloy it also counts how the atoms share the space.", "Our own script averages the atoms' charges, and gives any maximum of the density on a bond between two like atoms of a non-metal or metalloid to those atoms.", "The remaining notes are on the crystal's structure and ground state.", "In our tests on oxides, the gap in r²SCAN with a U missed measured ones by 0.5 eV on average, and was about as often too wide as too narrow.", "r²SCAN+U can choose the wrong magnetic order, or give one to a crystal that really has none."], "values": {"mean_charges_e": {"Co": 1.85, "H": 0.66, "P": 3.89, "O": -1.41}, "charges_of_unlike_sites_e": {"O1": -1.25, "O2": -1.42, "O3": -1.49}, "mean_basin_volumes_Å3": {"Co": 7.8, "H": 1.4, "P": 2.7, "O": 14.7}}, "structure": {"cell": {"a": 6.561, "b": 7.933, "c": 7.305, "beta": 114.04}, "sites": [["Co", "4c", 0.25, 0.25, 0], ["H", "8f", 0.091, 0.0485, 0.6996], ["P", "4e", 0, 0.4211, 0.25], ["O", "4e", 0, 0.8772, 0.25], ["O", "8f", 0.0347, 0.3073, 0.094], ["O", "8f", 0.2108, 0.4716, 0.8508]], "relaxed_in": "r²SCAN+U (U = 2.3 eV on Co)", "starting_structure": "a guess, made by putting other elements into another crystal's structure, and relaxing or resizing it with learned potentials"}, "ground_state": {"method": "r²SCAN+U", "program": "our DFT code", "energy_above_hull_meV_per_atom": 8, "magnetic_order": "antiferromagnetic", "kind_of_order_is_decided_in_this_method": false}, "run_times": {"this_property": ["Our DFT code, r²SCAN+U single point with Bader charges (18 atoms, 245 k-points, spin-polarised): 52 s on 16 vCPUs (Intel Xeon)."]}}